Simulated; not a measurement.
{"formula": "MnPt2", "space_group": "I4_1/amd", "property": "magnetic ground state among collinear orders", "method": {"name": "r²SCAN", "program": "dft", "known_error": "On metals of V to Ni other than oxides and halides in our tests, it told rightly whether a magnet has a net moment or is an antiferromagnet in 82 of 96, made strong magnets' net moments 14% too large on average, and gave moments to 13 of 22 that have no magnetic order. Its competing phases and elements may have used one too. Put on one zero, their energies agreed within 0.13 meV per atom in nine of ten, but about one magnetic run in fifty ended in another state."}, "notes": ["The moments are spins alone, and a site's is that within a sphere whose radius is about 0.4 of its atom's shortest bond.", "A label such as Pt1 counts that element's sites, in the structure's order.", "The values with spin–orbit coupling rest on a further run, with no atom moved and the spins started along c. All the others leave it out.", "r²SCAN can give a metal moments that are too large, or that the real one lacks, and can choose the wrong order.", "r²SCAN's large moments on Mn made several metals' volumes over 5% too large in our tests."], "caution": "Some of these results are doubtful; see the notes after them.", "structure": {"origin_choice": 2, "cell": {"a": 3.897, "c": 23.581}, "sites": [["Mn", "8e", 0, 0.25, 0.2933], ["Pt", "8e", 0, 0.25, 0.1235], ["Pt", "8e", 0, 0.25, 0.7901]], "relaxed_in": "r²SCAN", "starting_structure": "a calculated one from the Alexandria database"}, "values": {"magnetic_order": "antiferromagnetic", "kind_of_order_is_decided_in_this_method": true, "net_moment_μB_per_formula_unit": 0.0, "site_moments_μB": {"Mn": [4.06, -4.06], "Pt1": [0.13, -0.13], "Pt2": [0.09, -0.09]}, "with_spin_orbit": {"sizes_of_spin_moments_μB": {"Mn": 4.04}}, "without_it_on_the_same_k_points": {"sizes_of_spin_moments_μB": {"Mn": 4.06}}, "list_of_orders": [{"order": "the ground state's order (spins opposed in all of the Mn–Mn pairs at 2.87 Å and none at 3.84 Å)", "energy_meV_per_magnetic_atom": -85}, {"order": "spins opposed in all of the Mn–Mn pairs at 2.87 Å and all at 3.84 Å", "energy_meV_per_magnetic_atom": -69}, {"order": "spins opposed in 3/4 of the Mn–Mn pairs at 2.87 Å and none at 3.84 Å", "energy_meV_per_magnetic_atom": -57}, {"order": "spins opposed in half of the Mn–Mn pairs at 2.87 Å and half at 3.84 Å", "energy_meV_per_magnetic_atom": -48}, {"order": "parallel spins", "energy_meV_per_magnetic_atom": 0}]}, "ground_state": {"method": "r²SCAN", "program": "dft", "energy_above_hull_meV_per_atom": 1}, "notes_on_the_results": {"notes": ["By their coarse meshes of k-points, the list's energies can be several meV off.", "Spins are opposed in all of the Mn–Mn pairs at 2.82 Å and in none at 3.85 Å. The spins form (001) layers 2.0 to 3.9 Å apart, two up and two down.", "This is the lowest state found from ten collinear starts. The list's distances and energies, per Mn, are from rougher runs with fewer k-points, on the structure relaxed from parallel spins. With the two compared states relaxed and with the full k-points, this state lies 94 meV per Mn below parallel spins. The list leaves out further states, from −42 up."]}}